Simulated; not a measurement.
{"formula": "Ag2GeF6", "space_group": "P2_1/c", "property": "Seebeck coefficient against doping and temperature", "of": {"carriers": "electrons"}, "method": {"name": "Boltzmann equation at a constant relaxation time, on HSE06's bands with spin–orbit coupling, as our own script fitted them to its levels and r²SCAN's", "program": "The DFT code and BoltzTraP2 26.3.1", "known_error": "In our only tests with gaps over 1 eV in r²SCAN, on three oxides and TiCoSb, whose gaps reach 2.2 eV, it fell short of all 14 measured coefficients, typically by a third."}, "notes": ["BoltzTraP2 interpolated the bands from 128 k-points that symmetry leaves distinct, and misses further points near the edges by about 1 meV.", "Each mass is that of one parabolic band with as many electrons and the same conductivity or Seebeck coefficient.", "The values without an axis are for grains of all orientations side by side. In so low a symmetry the axes are the conductivity's principal ones, which are found anew at each doping and temperature.", "While one sign of carrier conducts, the coefficient depends on how the relaxation time changes with energy, and not on its length. The second set of values has scattering in proportion to the density of states, which in doped crystals missed measurements by more, nearly always falling short, and sometimes had the wrong sign.", "The highest power factor is sought among the dopings of 10¹⁷ to 10²¹ per cm³ that give the coefficient the carriers' own sign, and leave the Fermi level within 0.5 eV of the gap.", "Doping only moves the Fermi level in the static crystal's bands, which is crude at 10²¹ per cm³. Phonon drag and polarons are left out, and whether the crystal can be so doped or so heated isn't calculated.", "The remaining notes are on the crystal's structure and ground state.", "The crystal lies 6 meV per atom above another structure of this formula, one from Alexandria in space group P2_1/c too but with its atoms arranged differently.", "r²SCAN puts Cu's and Ag's filled d levels too high, so such a compound's gap is typically 1 to 2 eV too narrow, and can close."], "caution": "Some of these results are doubtful; see the notes after them.", "values": {"net_doping_per_cm3": [1e+18, 1e+19, 1e+20, 1e+21], "seebeck_coefficient_microvolt_per_K": {"300 K": [-412, -221, -73, null], "600 K": [-502, -307, -130, null], "900 K": [-555, -358, -173, null]}, "seebeck_coefficient_with_scattering_by_density_of_states_microvolt_per_K": {"300 K": [-364, -178, -50, null], "600 K": [-455, -261, -95, null], "900 K": [-508, -312, -132, null]}, "seebeck_coefficient_by_axis_microvolt_per_K": {"best conducting": {"300 K": [-412, -221, -73, null], "600 K": [-502, -307, -130, null], "900 K": [-555, -358, -172, null]}, "second": {"300 K": [-413, -221, -73, null], "600 K": [-502, -307, -130, null], "900 K": [-555, -358, -172, null]}, "third": {"300 K": [-413, -221, -73, null], "600 K": [-502, -306, -130, null], "900 K": [-556, -359, -174, null]}}, "conductivity_over_relaxation_time_1e18_per_ohm_m_s": {"300 K": [0.052, 0.52, 5.1, null], "600 K": [0.052, 0.51, 5.1, null], "900 K": [0.051, 0.51, 5.0, null]}, "conductivity_over_relaxation_time_by_axis_1e18_per_ohm_m_s": {"best conducting": {"300 K": [0.054, 0.54, 5.3, null], "600 K": [0.053, 0.53, 5.2, null], "900 K": [0.052, 0.52, 5.2, null]}, "second": {"300 K": [0.052, 0.52, 5.1, null], "600 K": [0.051, 0.51, 5.0, null], "900 K": [0.05, 0.5, 5.0, null]}, "third": {"300 K": [0.051, 0.51, 5.0, null], "600 K": [0.05, 0.5, 4.9, null], "900 K": [0.05, 0.49, 4.9, null]}}, "fermi_level_above_the_conduction_band_bottom_eV": {"300 K": [-0.06, 0.01, 0.14, null], "600 K": [-0.17, -0.05, 0.13, null], "900 K": [-0.31, -0.12, 0.1, null]}, "conductivity_mass_in_electron_masses": {"300 K": [0.54, 0.54, 0.55, null], "600 K": [0.55, 0.55, 0.56, null], "900 K": [0.55, 0.56, 0.56, null]}, "seebeck_mass_in_electron_masses": {"300 K": [0.53, 0.53, 0.54, null], "600 K": [0.54, 0.54, 0.54, null], "900 K": [0.54, 0.54, 0.54, null]}, "highest_power_factor_over_relaxation_time_1e10_W_per_m_K2_s": {"300 K": 3.1, "600 K": 8.6, "900 K": 16}, "doping_at_that_power_factor_per_cm3": {"300 K": 4e+19, "600 K": 1e+20, "900 K": 2e+20}, "seebeck_coefficient_at_that_power_factor_microvolt_per_K": {"300 K": -129, "600 K": -132, "900 K": -133}, "gap_of_these_bands_eV": 4.11}, "structure": {"cell": {"a": 5.76, "b": 5.705, "c": 9.539, "beta": 125.2}, "sites": [["Ag", "4e", 0.2754, 0.0441, 0.761], ["Ge", "2a", 0, 0, 0], ["F", "4e", 0.1223, 0.0342, 0.2206], ["F", "4e", 0.2257, 0.7463, 0.0575], ["F", "4e", 0.2872, 0.1852, 0.0399]], "relaxed_in": "r²SCAN", "starting_structure": "a calculated one from the Alexandria database"}, "ground_state": {"method": "r²SCAN", "program": "dft", "energy_above_hull_meV_per_atom": 6, "magnetic_order": "none"}, "notes_on_the_results": {"notes": ["The bands are r²SCAN's, corrected by a fit to HSE06's own levels at 38 k-points. Near the edges the fit misses a point that is left out of it by about 1 meV, on average.", "The bands have a gap of 4.11 eV, against a gap of 2.54 eV in r²SCAN with spin–orbit coupling.", "Within 0.3 eV of their bottom, the conduction bands have minima at Γ (one valley).", "A null Seebeck coefficient at one doping is where the Fermi level would lie over 0.5 eV beyond the gap, which wasn't calculated."]}, "run_times": {"this_property": ["r²SCAN+SOC single point with band energies, 4 runs (18 atoms, 36 k-points): from 20 s (bands at 80 k-points) to 44 s (bands at 48 k-points) on 16 vCPUs, summing to 2.1 min.", "Gaussian-process model of a hybrid's correction to the bands, 3 runs: 1 to 3 s each on 4 vCPUs (Intel Xeon), summing to 6 s.", "HSE06+SOC single point with band energies, 4 runs (18 atoms, 18 k-points, light settings): from 46 s to 1.9 min (both of those: bands at 9 k-points) on 32 vCPUs, summing to 5.0 min.", "BoltzTraP2, band interpolation and Boltzmann transport (18 atoms, 22 bands, 128 irreducible k-points): 13 s on 4 vCPUs (Intel Xeon).", "BoltzTraP2, band interpolation and search for valleys (18 atoms, 22 bands, 128 irreducible k-points): 5 s on 4 vCPUs (Intel Xeon).", "Together these used 3.3 vCPU-hours."]}}